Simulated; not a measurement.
{"material": "HfO2 with La on 6.25% of the cation sites and Mo on 3.12% of the cation sites, stress-free", "series": ["Fluorite oxides with 2 La on cation sites and 1 Mo on cation sites, in a cell of 32 formula units, stress-free: the host changes", "HfO2 with 2 X on cation sites and 1 Mo on cation sites, in a cell of 32 formula units, stress-free: the element X changes", "HfO2 with 2n La on cation sites and n Mo on cation sites, in a cell of 32 formula units, stress-free: the number n changes"], "method": "Plane-wave PAW DFT in our DFT code, with static nuclei, in a neutral periodic cell of 32 formula units, Hf29La2MoO64. Structures were searched with the learned potential PET-MAD, which also proposed the steps, and relaxed on r²SCAN+rVV10's forces at the k-point (¼, ¼, ¼). Values in r²SCAN, PBEsol and LDA are each relaxed again in that functional, on its own lattice, and HSE06's are single points on the r²SCAN+rVV10 structures. Energies, gaps and charges are taken on four k-points that include Γ, after a search for lower electronic states, which also tries spin in the main method, and in the others if the gap is narrow. A gap is between the last filled and the first empty level there, a defect's included. The smooth cutoff is centred at 570 eV, or 510 eV in HSE06. The cell's edges are free and its angles held. The polar phase's long axis is a, its polar and spacer layers alternate along b, and its polar axis is c. Space groups are those of the pure oxides. The starting state was tested for a plateau by relaxing its atoms further, towards 0.001 eV/Å, and then its cell if they moved, and any fall of over 0.5 meV per formula unit was kept. The reversed states and any minimum on a route weren't tested so. The cations are in one fixed quasi-random arrangement. Coordinations are Hoppe's effective ones, with their weighted bond lengths. The dopants' and vacancies' sites aren't searched again in the reversed state, so it can differ in energy. Uniform reversal is a climbing elastic band on which the rows of anions along c are held in step, as is the ions' net shift along a and b. The atoms are otherwise free. A barrier is its top over the starting state. That top wasn't tested for a second unstable direction, so a lower way may lie beside it. The polarisation is half the charge that a reversal moves along c, by Berry phases. Those phases, and the images' and the reversed state's energies, are at (¼, ¼, ¼). The steepest slope is the field along c at which the band's own path would run downhill throughout. Nothing is relaxed in a field, so it only estimates the intrinsic coercive field. Real films switch by nuclei and moving walls, at lower fields. The free path holds no atoms, and its barrier depends on the cell's size. It was searched with PET-MAD, on which its way between the saddles rests. The other methods have only the saddle that is highest in the main one.", "known_errors": ["The checks against measurements give mean differences, for r²SCAN+rVV10 unless another method is named. Our marks were set beforehand. A value's is in brackets, and changes between compositions or stresses have to be within 50% of their size, with 80% going the right way.", "The polarisation by the tetragonal route, against spontaneous ones inferred from Y-doped HfO2 films: 12% off on 3 values (mark 20%). This met our marks.", "That polarisation, against √3 times the remanent one of (111) HfO2 films with Ce, Y or Zr: 2.1 times as large on 5 values (mark 20%); the changes are 46% off; 2 of 2 go the right way. This missed our marks. A remanent value counts only the part of a film that is polar and switches.", "The steepest slope of a uniform reversal's energy against its polarisation, on the route where it's least, against the coercive fields along c of (111) HfO2 films with Ce, Y or Zr: 7.7 times as large on 5 values (mark 50%). This missed our marks. Films switch by nuclei and moving walls.", "Barriers have no measured values. Other dopants weren't checked, nor the effects of vacancies or strain.", "VASP's r²SCAN+rVV10 differs by 4% on 22 barriers (of 74 meV per formula unit on average).", "In undoped crystals, on 24 barriers (of 106 meV per formula unit on average), the differences from the RPA are 5% for r²SCAN+rVV10, 7% for r²SCAN, 5% for PBEsol, 9% for LDA and 12% for HSE06.", "The free path is searched twice, the second time harder, and the lower sound one is kept. ", "Our DFT code warns that the Berry phases' mesh is coarse, but 2×2×4 k-points changed 15 polarisations by 0.3% at most.", "Another quasi-random arrangement of the dopants changed 48 uniform barriers by 11% on average, and 37 meV per formula unit at most."], "doubts": ["Some of these results are doubtful; see the notes after them."], "starting_state": {"r²SCAN+rVV10": {"a_b_c_A": [5.265, 5.062, 5.082], "volume_per_cation_site_A3": 33.86, "by_element": {"La": {"coordination": 6.8, "bond_A": 2.368, "bader_charge_e": 2.15}, "Hf": {"coordination": 6.7, "bond_A": 2.132, "bader_charge_e": 2.73}, "Mo": {"coordination": 5.7, "bond_A": 1.947, "bader_charge_e": 2.84}, "O": {"coordination": 3.3, "bond_A": 2.126, "bader_charge_e": -1.35}}, "mean_anion_shifts_from_fluorite_A": {"tetragonal_along_a": 0.353, "polar_along_c": 0.278, "antipolar_along_c": 0.275}}, "gap_eV": {"r²SCAN+rVV10": 2.13, "HSE06": 3.13}}, "uniform_reversal": {"by the tetragonal structure": {"motion": "The threefold oxygens go back through their fluorite sites, and the same layers end polar.", "barrier_meV_per_formula_unit": {"r²SCAN+rVV10": 49.7, "r²SCAN": 47.7, "PBEsol": 45.5, "LDA": 46.0, "HSE06": 42.2}, "polarisation_uC_per_cm2": {"r²SCAN+rVV10": 51.5, "r²SCAN": 48.7, "PBEsol": 51.5, "LDA": 54.4}, "steepest_slope_as_a_field_there_and_back_MV_per_cm": {"r²SCAN+rVV10": [11.4, 13.6], "r²SCAN": [10.9, 12.3], "PBEsol": [10.9, 13.1], "LDA": [12.1, 14.0]}, "reversed_state's_energy_meV_per_formula_unit": {"r²SCAN+rVV10": -11.8, "r²SCAN": -11.6, "PBEsol": -10.8, "LDA": -11.1}, "r²SCAN+rVV10": {"band": "It began as a straight one by the undistorted tetragonal structure, since a band by way of the relaxed tetragonal minimum was higher.", "anions'_mean_travel_against_the_cations_A": 0.558, "effective_charge_of_an_anion_over_that_travel_e": -1.95, "images": {"charge_switched_uC_per_cm2": [0.0, 7.3, 14.5, 23.0, 35.0, 42.8, 52.7, 65.0, 73.1, 81.5, 89.0, 96.1, 103.0], "energy_meV_per_formula_unit": [0.0, 6.9, 22.8, 41.0, 49.1, 47.2, 44.4, 49.7, 46.6, 34.3, 14.1, -4.3, -11.8], "largest_force_left_eV_per_A": 0.05}}, "top": {"r²SCAN+rVV10": {"a_b_c_A": [5.245, 5.095, 5.082], "volume_per_cation_site_A3": 33.95, "by_element": {"La": {"coordination": 7.6, "bond_A": 2.403, "bader_charge_e": 2.15}, "Hf": {"coordination": 6.4, "bond_A": 2.128, "bader_charge_e": 2.73}, "Mo": {"coordination": 4.7, "bond_A": 1.865, "bader_charge_e": 2.83}, "O": {"coordination": 3.1, "bond_A": 2.121, "bader_charge_e": -1.35}}, "mean_anion_shifts_from_fluorite_A": {"tetragonal_along_a": 0.287, "polar_along_c": -0.067, "antipolar_along_c": -0.072}}, "gap_eV": {"r²SCAN+rVV10": 2.44, "HSE06": 3.46}}}, "with the layers changing roles": {"motion": "The spacer layers turn polar as the polar ones turn into spacers. Halfway is the Pbcn structure, or the tetragonal one where the antipolar shift vanishes.", "barrier_meV_per_formula_unit": {"r²SCAN+rVV10": 75.7, "r²SCAN": 50.0, "PBEsol": 73.4, "HSE06": 37.5}, "HSE06_along_the_band": {"about": "The r²SCAN+rVV10 top is image 8, where the start is 0. HSE06 was run on each inner image whose r²SCAN+rVV10 energy over the start is positive and exceeds 80% of HSE06's at that top, and its highest counts as its top. Its own path wasn't relaxed.", "energy_by_image_meV_per_formula_unit": {"2": 14.2, "3": 25.5, "4": 18.5, "5": 6.3, "6": -1.6, "7": 14.5, "8": 34.0, "9": 37.5, "10": 27.1}}, "another_way": "In r²SCAN+rVV10 this band keeps an antipolar shift halfway, as the Pbcn structure does. A second band to the same state, begun by the tetragonal structure, has a barrier of 55.2 meV per formula unit. So this route's other values aren't for the lowest way to that state.", "polarisation_uC_per_cm2": {"r²SCAN+rVV10": 52.3, "r²SCAN": 49.6, "PBEsol": 52.2, "LDA": 55.0}, "steepest_slope_as_a_field_there_and_back_MV_per_cm": {"r²SCAN+rVV10": [12.1, 12.1], "r²SCAN": [14.6, 9.3], "PBEsol": [11.6, 11.7]}, "reversed_state's_energy_meV_per_formula_unit": {"r²SCAN+rVV10": 4.4, "r²SCAN": 5.4, "PBEsol": 4.0, "LDA": 3.2}, "no_field": "In LDA the band takes another way, or is too irregular for one.", "antipolar_shift_near_halfway_A": {"r²SCAN+rVV10": 0.38, "r²SCAN": 0.39, "PBEsol": 0.38, "LDA": 0.03}, "r²SCAN+rVV10": {"anions'_mean_travel_against_the_cations_A": 0.565, "effective_charge_of_an_anion_over_that_travel_e": -1.96, "images": {"charge_switched_uC_per_cm2": [0.0, 9.7, 20.6, 32.1, 43.0, 48.1, 52.7, 55.7, 63.0, 72.3, 83.0, 94.5, 104.6], "energy_meV_per_formula_unit": [0.0, 10.8, 36.0, 61.1, 69.0, 66.7, 64.2, 70.4, 75.7, 68.2, 46.0, 17.2, 4.4], "largest_force_left_eV_per_A": 0.07}}, "top": {"r²SCAN+rVV10": {"a_b_c_A": [5.531, 5.042, 5.137], "volume_per_cation_site_A3": 35.81, "by_element": {"La": {"coordination": 6.5, "bond_A": 2.369, "bader_charge_e": 2.16}, "Hf": {"coordination": 5.7, "bond_A": 2.086, "bader_charge_e": 2.73}, "Mo": {"coordination": 5.1, "bond_A": 1.894, "bader_charge_e": 2.88}, "O": {"coordination": 2.8, "bond_A": 2.082, "bader_charge_e": -1.35}}, "mean_anion_shifts_from_fluorite_A": {"tetragonal_along_a": 0.468, "polar_along_c": -0.072, "antipolar_along_c": 0.298}}, "gap_eV": {"r²SCAN+rVV10": 2.63, "HSE06": 3.64}}}, "across the cation planes": {"motion": "The threefold oxygens go on through a plane of cations, by the Pbcm structure. That moves charge the opposite way to the other two routes.", "barrier_meV_per_formula_unit": {"r²SCAN+rVV10": 150.6, "r²SCAN": 163.6, "PBEsol": 150.5, "LDA": 147.0, "HSE06": 179.6}, "polarisation_uC_per_cm2": {"r²SCAN+rVV10": 68.0, "r²SCAN": 69.8, "PBEsol": 68.2, "LDA": 67.5}, "steepest_slope_as_a_field_there_and_back_MV_per_cm": {"r²SCAN+rVV10": [17.4, 17.3], "r²SCAN": [18.2, 18.1], "PBEsol": [17.9, 18.0], "LDA": [18.7, 18.5]}, "reversed_state's_energy_meV_per_formula_unit": {"r²SCAN+rVV10": 4.4, "r²SCAN": 5.4, "PBEsol": 4.0, "LDA": 3.2}, "r²SCAN+rVV10": {"anions'_mean_travel_against_the_cations_A": 0.705, "effective_charge_of_an_anion_over_that_travel_e": -2.04, "images": {"charge_switched_uC_per_cm2": [0.0, 7.9, 18.2, 32.0, 48.7, 68.1, 87.2, 103.8, 117.5, 128.1, 135.9], "energy_meV_per_formula_unit": [0.0, 9.0, 39.3, 89.0, 133.4, 150.4, 134.8, 93.7, 45.2, 13.5, 4.4], "largest_force_left_eV_per_A": 0.03}}, "top": {"r²SCAN+rVV10": {"a_b_c_A": [5.276, 4.992, 5.029], "volume_per_cation_site_A3": 33.11, "by_element": {"La": {"coordination": 6.9, "bond_A": 2.395, "bader_charge_e": 2.13}, "Hf": {"coordination": 6.3, "bond_A": 2.121, "bader_charge_e": 2.71}, "Mo": {"coordination": 5.5, "bond_A": 1.913, "bader_charge_e": 2.83}, "O": {"coordination": 3.0, "bond_A": 2.108, "bader_charge_e": -1.34}}, "mean_anion_shifts_from_fluorite_A": {"tetragonal_along_a": 0.365, "polar_along_c": 0.624, "antipolar_along_c": 0.624}}, "gap_eV": {"r²SCAN+rVV10": 2.15, "HSE06": 3.12}}}}, "easiest_uniform_route": {"r²SCAN+rVV10": "by the tetragonal structure", "r²SCAN": "by the tetragonal structure", "PBEsol": "by the tetragonal structure", "HSE06": "with the layers changing roles", "note": "r²SCAN+rVV10 counts the second band with the layers changing roles. The other methods have only the first bands."}, "lowest_free_path_found": {"search": "PET-MAD relaxed 14 paths, towards 3 reversed states. The one that was kept, by its r²SCAN+rVV10 top, began as the route by the tetragonal structure, taken as a moving front. It has 3 high summits in PET-MAD, of which r²SCAN+rVV10 refined 2. No path began from the second, lower band with the layers changing roles, which might have led to a lower one.", "barrier_meV_per_formula_unit": {"r²SCAN+rVV10": 36.2, "r²SCAN": 32.6, "PBEsol": 33.6, "LDA": 35.5, "HSE06": 25.1}, "r²SCAN+rVV10": {"barrier_eV_per_cell": 1.16, "barrier_over_the_lowest_uniform_one": 0.73, "rows_of_oxygen_at_the_top": {"under a fifth of the way": 0, "on their way": 7, "over four fifths of the way": 1}}, "top": {"r²SCAN+rVV10": {"a_b_c_A": [5.262, 5.086, 5.1], "volume_per_cation_site_A3": 34.12, "by_element": {"La": {"coordination": 7.7, "bond_A": 2.416, "bader_charge_e": 2.16}, "Hf": {"coordination": 6.3, "bond_A": 2.124, "bader_charge_e": 2.73}, "Mo": {"coordination": 4.4, "bond_A": 1.835, "bader_charge_e": 2.84}, "O": {"coordination": 3.1, "bond_A": 2.116, "bader_charge_e": -1.35}}, "mean_anion_shifts_from_fluorite_A": {"tetragonal_along_a": 0.304, "polar_along_c": -0.076, "antipolar_along_c": -0.093}}, "gap_eV": {"r²SCAN+rVV10": 2.39, "HSE06": 3.42}}}, "changes": {"from": "HfO2, stress-free", "the barrier to uniform reversal by the tetragonal structure, in meV per formula unit": {"r²SCAN+rVV10": -35.9, "r²SCAN": -36.9, "PBEsol": -34.3, "LDA": -32.9, "HSE06": -38.0, "methods_agree_on_the_sign": "yes"}, "the barrier to uniform reversal with the layers changing roles, in meV per formula unit": {"r²SCAN+rVV10": -17.1, "r²SCAN": -15.5, "PBEsol": -16.9, "HSE06": -14.5, "methods_agree_on_the_sign": "yes among these, but there is no value in LDA"}, "the barrier to uniform reversal across the cation planes, in meV per formula unit": {"r²SCAN+rVV10": -17.1, "r²SCAN": -18.4, "PBEsol": -20.0, "LDA": -19.2, "HSE06": -20.5, "methods_agree_on_the_sign": "yes"}, "the barrier on the lowest free path found, in meV per formula unit": {"r²SCAN+rVV10": -24.7, "r²SCAN": -32.8, "PBEsol": -26.4, "LDA": -24.2, "methods_agree_on_the_sign": "yes", "note": "The two paths lead to different reversed states, by different routes, which the methods can rank differently."}, "the polarisation that reverses by the tetragonal structure, in μC/cm²": {"r²SCAN+rVV10": -2.4, "r²SCAN": -3.5, "PBEsol": -2.9, "LDA": -2.5, "methods_agree_on_the_sign": "yes"}, "the polarisation that reverses across the cation planes, in μC/cm²": {"r²SCAN+rVV10": -0.2, "r²SCAN": 0.5, "PBEsol": 0.5, "LDA": 0.1, "methods_agree_on_the_sign": "too close to tell"}}, "r²SCAN+rVV10_structure_at_the_top_by_the_tetragonal_structure": {"cell_A": [[10.49, 0.0, 0.0], [0.0, 10.189, 0.0], [0.0, 0.0, 10.165]], "fractional_positions": {"La": "0.0026 0.9930 0.0209; 0.4990 0.4995 0.5200", "Hf": "0.9971 0.0055 0.5199; 0.9927 0.2500 0.2686; 0.0044 0.2511 0.7697; 0.9993 0.4902 0.0178; 0.9955 0.5112 0.5251; 0.9965 0.7518 0.2755; 0.0055 0.7391 0.7767; 0.2621 0.9994 0.2728; 0.2572 0.0042 0.7774; 0.2451 0.2487 0.0221; 0.2414 0.2393 0.5296; 0.2556 0.5036 0.7761; 0.2596 0.7508 0.0231; 0.2333 0.7551 0.5284; 0.4990 0.0049 0.0207; 0.4930 0.0005 0.5233; 0.5156 0.2417 0.2704; 0.5026 0.2483 0.7761; 0.5036 0.5023 0.0199; 0.5164 0.7579 0.2672; 0.5012 0.7487 0.7731; 0.7585 0.0019 0.2736; 0.7546 0.0022 0.7706; 0.7439 0.2488 0.0233; 0.7454 0.2444 0.5302; 0.7640 0.5071 0.2731; 0.7544 0.4976 0.7717; 0.7449 0.7517 0.0096; 0.7416 0.7522 0.5250", "Mo": "0.2666 0.4981 0.2715", "O": "0.1562 0.1184 0.1546; 0.0958 0.1518 0.4066; 0.1477 0.1077 0.6430; 0.1192 0.1375 0.8867; 0.0905 0.3515 0.1299; 0.1713 0.3985 0.3808; 0.0919 0.3589 0.6262; 0.1521 0.3798 0.8908; 0.1766 0.5934 0.1511; 0.0967 0.6438 0.4050; 0.1416 0.6106 0.6474; 0.1056 0.6246 0.9045; 0.1202 0.8369 0.1476; 0.1547 0.8968 0.4006; 0.0831 0.8549 0.6318; 0.1579 0.8650 0.8812; 0.4008 0.1411 0.1437; 0.3516 0.1256 0.4004; 0.3967 0.1345 0.6479; 0.3582 0.1217 0.9016; 0.3345 0.4035 0.1257; 0.4035 0.3802 0.3522; 0.3379 0.3766 0.6432; 0.4044 0.3750 0.8912; 0.4148 0.6391 0.1441; 0.3364 0.6235 0.3822; 0.3790 0.6483 0.6530; 0.3560 0.6191 0.9025; 0.3561 0.8923 0.1330; 0.4065 0.8740 0.3850; 0.3355 0.8967 0.6293; 0.4003 0.8744 0.8900; 0.6458 0.1161 0.1470; 0.6024 0.1234 0.4023; 0.6445 0.1108 0.6456; 0.6032 0.1316 0.9002; 0.5906 0.3613 0.1314; 0.6676 0.3657 0.3824; 0.6109 0.3554 0.6509; 0.6538 0.3820 0.8958; 0.6644 0.6162 0.1386; 0.6147 0.6357 0.3863; 0.6512 0.6271 0.6573; 0.6012 0.6327 0.9001; 0.6021 0.8686 0.1311; 0.6561 0.8781 0.3890; 0.5851 0.8613 0.6323; 0.6456 0.8809 0.8868; 0.8842 0.1333 0.1552; 0.8500 0.1315 0.4007; 0.8985 0.1373 0.6460; 0.8490 0.1298 0.8914; 0.8433 0.3806 0.1362; 0.9196 0.3946 0.3809; 0.8485 0.3906 0.6320; 0.9030 0.3743 0.8861; 0.9216 0.6154 0.1528; 0.8531 0.6375 0.3979; 0.8948 0.6385 0.6444; 0.8542 0.6167 0.8997; 0.8447 0.8633 0.1449; 0.9097 0.8947 0.3777; 0.8355 0.9000 0.6186; 0.8858 0.8622 0.8714"}}, "notes_on_the_results": {"doubts": ["In LDA the band with the layers changing roles settled on another way than in r²SCAN+rVV10, so its top (51.2 meV per formula unit) isn't counted as this route's barrier.", "On the free path HSE06 has only a point at the r²SCAN+rVV10 top, and is much lower there. Its own top may lie elsewhere on that path and be higher."]}, "run_times": ["tighter r²SCAN+rVV10 relaxations of the phases in our DFT code, 15 runs (96 atoms): 70 to 245 s each on 8 vCPUs (AMD EPYC, Intel Xeon).", "one route's r²SCAN+rVV10 relaxations and elastic bands in our DFT code, with starts and steps from PET-MAD, 3 runs (96 atoms): 1,314 to 2,169 s each on 4 vCPUs (AMD EPYC).", "one route's r²SCAN+rVV10 relaxations and elastic bands in our DFT code, with starts and steps from PET-MAD (96 atoms): 363 s on 16 vCPUs (AMD EPYC).", "a search for paths with PET-MAD, and its r²SCAN+rVV10 saddles in our DFT code, 2 runs (96 atoms): 975 to 2,216 s each on 16 vCPUs (AMD EPYC).", "r²SCAN+rVV10 single points in our DFT code, with a search for lower electronic states and Bader charges (96 atoms): 5,417 s on 8 vCPUs (Intel Xeon).", "the phases, bands and saddle relaxed again in r²SCAN, in our DFT code, with steps from PET-MAD (96 atoms): 4,096 s on 8 vCPUs (AMD EPYC).", "tighter r²SCAN relaxations of the phases in our DFT code (96 atoms): 568 s on 8 vCPUs (AMD EPYC).", "r²SCAN single points in our DFT code, with a search for lower electronic states (96 atoms): 1,532 s on 8 vCPUs (AMD EPYC).", "the phases, bands and saddle relaxed again in PBEsol, in our DFT code, with steps from PET-MAD (96 atoms): 2,056 s on 8 vCPUs (AMD EPYC).", "tighter PBEsol relaxations of the phases in our DFT code (96 atoms): 342 s on 8 vCPUs (Intel Xeon).", "PBEsol single points in our DFT code, with a search for lower electronic states (96 atoms): 274 s on 8 vCPUs (Intel Xeon).", "the phases, bands and saddle relaxed again in LDA, in our DFT code, with steps from PET-MAD (96 atoms): 5,652 s on 8 vCPUs (Intel Xeon).", "tighter LDA relaxations of the phases in our DFT code (96 atoms): 184 s on 8 vCPUs (AMD EPYC).", "LDA single points in our DFT code, with a search for lower electronic states (96 atoms): 351 s on 8 vCPUs (AMD EPYC).", "HSE06 single points in our DFT code, with a search for lower electronic states, 2 runs (96 atoms): 87 to 96 s each on one H100.", "r²SCAN+rVV10 single points in our DFT code, with a search for lower electronic states and Berry phases (96 atoms): 1,035 s on 16 vCPUs (AMD EPYC).", "r²SCAN single points in our DFT code, with a search for lower electronic states and Berry phases (96 atoms): 3,138 s on 8 vCPUs (AMD EPYC).", "PBEsol single points in our DFT code, with a search for lower electronic states and Berry phases (96 atoms): 1,202 s on 8 vCPUs (Intel Xeon).", "LDA single points in our DFT code, with a search for lower electronic states and Berry phases (96 atoms): 992 s on 8 vCPUs (AMD EPYC).", "r²SCAN+rVV10 single points in our DFT code, with a search for lower electronic states, 3 runs (96 atoms): 233 to 1,775 s each on 8 vCPUs (AMD EPYC, Intel Xeon).", "one route's r²SCAN+rVV10 relaxations and elastic bands in our DFT code, with starts and steps from PET-MAD (96 atoms): 1,051 s on 8 vCPUs (Intel Xeon)."]}